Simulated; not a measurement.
{"formula": "Mg2CdZnSe4", "space_group": "I-42m", "property": "Seebeck coefficient against doping and temperature", "of": {"carriers": "holes"}, "method": {"name": "Boltzmann equation at a constant relaxation time, on r²SCAN's bands with spin–orbit coupling and without rVV10", "program": "The DFT code and BoltzTraP2 26.3.1"}, "notes": ["BoltzTraP2 interpolated the bands from 88 k-points that symmetry leaves distinct, and misses further points near the edges by about 1 meV.", "Each mass is that of one parabolic band with as many holes and the same conductivity or Seebeck coefficient.", "The values without an axis are for grains of all orientations side by side.", "While one sign of carrier conducts, the coefficient depends on how the relaxation time changes with energy, and not on its length. The second set of values has scattering in proportion to the density of states, which in doped crystals missed measurements by more, nearly always falling short, and sometimes had the wrong sign.", "Doping only moves the Fermi level in the static crystal's bands, which is crude at 10²¹ per cm³. Phonon drag and polarons are left out, and whether the crystal can be so doped or so heated isn't calculated.", "The remaining notes are on the crystal's structure and ground state.", "The gap in r²SCAN+rVV10 is typically 20 to 30% too narrow, by our tests."], "caution": "Some of these results are doubtful; see the notes after them.", "structure": {"cell": {"a": 5.918, "c": 11.706}, "sites": [["Mg", "4d", 0, 0.5, 0.25], ["Cd", "2a", 0, 0, 0], ["Zn", "2b", 0, 0, 0.5], ["Se", "8i", 0.2359, 0.2359, 0.3755]], "relaxed_in": "r²SCAN+rVV10", "starting_structure": "a calculated one from the Alexandria database"}, "values": {"net_doping_per_cm3": [1e+18, 1e+19, 1e+20, 1e+21], "seebeck_coefficient_microvolt_per_K": {"300 K": [553, 357, 174, 60], "600 K": [659, 461, 269, 115], "900 K": [722, 524, 329, 156]}, "seebeck_coefficient_with_scattering_by_density_of_states_microvolt_per_K": {"300 K": [480, 287, 119, 26], "600 K": [585, 388, 199, 58], "900 K": [645, 447, 254, 89]}, "seebeck_coefficient_by_axis_microvolt_per_K": {"a": {"300 K": [553, 357, 175, 61], "600 K": [659, 462, 270, 116], "900 K": [724, 526, 331, 158]}, "c": {"300 K": [553, 356, 174, 59], "600 K": [657, 459, 267, 112], "900 K": [719, 521, 326, 151]}}, "conductivity_over_relaxation_time_1e18_per_ohm_m_s": {"300 K": [0.027, 0.27, 2.6, 23], "600 K": [0.025, 0.25, 2.4, 22], "900 K": [0.023, 0.23, 2.2, 20]}, "conductivity_over_relaxation_time_by_axis_1e18_per_ohm_m_s": {"a": {"300 K": [0.028, 0.28, 2.7, 23], "600 K": [0.026, 0.25, 2.5, 23], "900 K": [0.023, 0.23, 2.3, 21]}, "c": {"300 K": [0.026, 0.26, 2.5, 21], "600 K": [0.023, 0.23, 2.3, 20], "900 K": [0.021, 0.21, 2.1, 19]}}, "fermi_level_below_the_valence_band_top_eV": {"300 K": [-0.09, -0.03, 0.04, 0.2], "600 K": [-0.26, -0.14, -0.01, 0.18], "900 K": [-0.44, -0.26, -0.08, 0.15]}, "conductivity_mass_in_electron_masses": {"300 K": [1.0, 1.0, 1.1, 1.3], "600 K": [1.1, 1.1, 1.2, 1.3], "900 K": [1.2, 1.2, 1.3, 1.4]}, "seebeck_mass_in_electron_masses": {"300 K": [1.6, 1.6, 1.6, 2.1], "600 K": [1.8, 1.8, 1.8, 2.1], "900 K": [2.0, 2.0, 2.0, 2.1]}, "highest_power_factor_over_relaxation_time_1e10_W_per_m_K2_s": {"300 K": 8.7, "600 K": 29, "900 K": 50}, "doping_at_that_power_factor_per_cm3": {"300 K": 3e+20, "600 K": 1e+21, "900 K": 1e+21}, "seebeck_coefficient_at_that_power_factor_microvolt_per_K": {"300 K": 109, "600 K": 115, "900 K": 156}, "gap_of_these_bands_eV": 2.17}, "ground_state": {"method": "r²SCAN+rVV10", "program": "dft", "energy_above_hull_meV_per_atom": 20, "magnetic_order": "none"}, "notes_on_the_results": {"notes": ["The bands have a gap of 2.17 eV, against a gap of 2.28 eV without spin–orbit coupling.", "Within 0.3 eV of their top, the valence bands have maxima at Γ (one valley, shared by 2 bands).", "The highest power factor is sought among the dopings of 10¹⁷ to 10²¹ per cm³ that give the coefficient the carriers' own sign, and leave the Fermi level within 0.5 eV of the gap. At 600 and 900 K it is still rising at one of those limits."], "on_the_method": {"known_error": "In our only tests with gaps over 1 eV in r²SCAN, on three oxides and TiCoSb, whose gaps reach 2.2 eV, it fell short of all 14 measured coefficients, typically by a third."}}, "run_times": {"this_property": ["r²SCAN single point, 2 runs (8 atoms): 6 s (75 k-points) and 11 s (200 k-points) on 4 vCPUs.", "r²SCAN single point with band energies, 2 runs (8 atoms, 75 k-points): 5 s (bands at 3 k-points) and 17 s (bands at 49 k-points) on 4 vCPUs.", "r²SCAN+SOC single point with band energies, 3 runs (8 atoms, 75 k-points): from 14 s (bands at 16 k-points) to 30 s (bands at 66 k-points) on 16 vCPUs (AMD EPYC), summing to 62 s.", "r²SCAN+SOC single point with band energies (8 atoms, 75 k-points, bands at 3 k-points): 24 s on 4 vCPUs (AMD EPYC).", "BoltzTraP2, band interpolation and Boltzmann transport (8 atoms, 14 bands, 88 irreducible k-points): 12 s on 4 vCPUs (AMD EPYC).", "BoltzTraP2, band interpolation and search for valleys (8 atoms, 14 bands, 88 irreducible k-points): 10 s on 4 vCPUs (AMD EPYC).", "Together these used 22 vCPU-minutes."]}}